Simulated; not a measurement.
{"series": "Monolayers with In on the site of an anion", "what_changes": "the host", "about": "These values are gathered from the members' own records, and the series may have further members that aren't given here. A pair of members is compared in the methods that have both. The methods disagree on it if two put it in opposite orders, each by more than any stated margin, and it's otherwise too close to tell if one is within that margin. Signs are counted likewise. A percentage is null where the mean size is within the margin. Agreement between methods doesn't show that they're right.", "quantities": [{"quantity": "the neutral defect's formation energy, with every element from its own phase, in eV", "methods_and_checks": ["Plane-wave DFT, of single defects or pairs in free-standing monolayers, in cells of 72 to 252 sites at Γ, with no spin–orbit coupling. Each charge's lowest shape and spin was searched for, and charged cells are corrected to a lone defect. HSE06, r²SCAN+rVV10 and rev-vdW-DF2 are relaxed on their own lattices. The screened hybrid, whose exact exchange follows the sheet's screening, is a single point on HSE06's structure. X_Y is X on a site of Y, v a vacancy, ad an adatom and i an interstitial. The levels missed their lab check, by about 15% of the gap against 12 that were measured on substrates, and ordered those no better than chance. HSE06's type of doping was right in 24 of 26 cases. No formation energy was checked against a measurement."], "members": [{"member": "In_S in MoS₂", "HSE06": 2.9, "r²SCAN+rVV10": 2.98, "rev-vdW-DF2": 2.81}, {"member": "In_S in WS₂", "HSE06": 3.41, "r²SCAN+rVV10": 3.42, "rev-vdW-DF2": 3.19}, {"member": "In_Se in WSe₂", "HSE06": 3.29, "r²SCAN+rVV10": 3.24, "rev-vdW-DF2": 2.97}, {"member": "In_Se in MoSe₂", "HSE06": 2.9, "r²SCAN+rVV10": 2.93, "rev-vdW-DF2": 2.72}, {"member": "In_Te in MoTe₂", "HSE06": 2.38, "r²SCAN+rVV10": 2.38, "rev-vdW-DF2": 2.49}, {"member": "In_N in h-BN", "HSE06": 8.7, "r²SCAN+rVV10": 8.81, "rev-vdW-DF2": 8.26}, {"member": "In_Se in InSe", "HSE06": 3.23, "r²SCAN+rVV10": 3.18, "rev-vdW-DF2": 2.59}, {"member": "In_S in HfS₂", "note": "A carrier spreads over the cell, so this value depends on the cell's size. In r²SCAN+rVV10 it moves by +0.17 eV from Γ to the zone's boundary.", "HSE06": 4.23, "r²SCAN+rVV10": 4.17, "rev-vdW-DF2": 3.49}, {"member": "In_S in ZrS₂", "note": "A carrier spreads over the cell, so this value depends on the cell's size. In r²SCAN+rVV10 it moves by +0.18 eV from Γ to the zone's boundary.", "HSE06": 3.75, "r²SCAN+rVV10": 3.63, "rev-vdW-DF2": 2.96}, {"member": "In_Se in HfSe₂", "note": "A carrier spreads over the cell, so this value depends on the cell's size. In r²SCAN+rVV10 it moves by +0.28 eV from Γ to the zone's boundary. At the charge 0, r²SCAN+rVV10 has another shape or spin than HSE06, and rev-vdW-DF2 starts from that.", "HSE06": 3.88, "r²SCAN+rVV10": 3.77, "rev-vdW-DF2": 2.98}, {"member": "In_Se in ZrSe₂", "note": "A carrier spreads over the cell, so this value depends on the cell's size. In r²SCAN+rVV10 it moves by +0.28 eV from Γ to the zone's boundary.", "HSE06": 3.32, "r²SCAN+rVV10": 3.14, "rev-vdW-DF2": 2.4}, {"member": "In_Se in PtSe₂", "note": "The defect overlaps its images, so this value depends on the cell's size. In r²SCAN+rVV10 it moves by +0.14 eV from Γ to the zone's boundary.", "HSE06": 1.68, "r²SCAN+rVV10": 1.62}, {"member": "In_S in PtS₂", "HSE06": 1.81, "r²SCAN+rVV10": 1.8, "rev-vdW-DF2": 1.58}, {"member": "In_S in SnS₂", "note": "At the charge 0 the same atoms were 0.2 eV lower as another defect, in HSE06, which isn't counted.", "HSE06": 2.1, "r²SCAN+rVV10": 2.27, "rev-vdW-DF2": 1.55}, {"member": "In_Se in SnSe₂", "note": "The defect overlaps its images, so this value depends on the cell's size. In r²SCAN+rVV10 it moves by +0.26 eV from Γ to the zone's boundary. In r²SCAN+rVV10 and rev-vdW-DF2 a carrier spreads over the cell, unlike in HSE06.", "HSE06": 1.48, "r²SCAN+rVV10": 1.56, "rev-vdW-DF2": 0.76}, {"member": "In_Se in PdSe₂", "note": "The defect bends or strains the whole cell, so its energies depend on the cell's size, and a substrate would change them.", "HSE06": 1.29, "r²SCAN+rVV10": 1.18, "rev-vdW-DF2": 1.1}, {"member": "In_Se in GaSe", "HSE06": 3.64, "r²SCAN+rVV10": 3.57, "rev-vdW-DF2": 2.99}, {"member": "In_S in GaS", "HSE06": 3.79, "r²SCAN+rVV10": 3.79, "rev-vdW-DF2": 3.23}]}, {"quantity": "the (+1/0) level, in eV above the middle of each method's own gap"}, {"quantity": "the (0/-1) level, in eV above the middle of each method's own gap"}]}